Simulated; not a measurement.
{"formula": "Na3Y2PuSe6", "space_group": "C2/m", "property": "refractive index and optical absorption", "method": {"name": "r²SCAN+rVV10 by independent particles, moved to HSE06's gap, without excitons, local fields, phonons or spin–orbit coupling", "program": "dft", "known_error": "We have no test on magnets, and in our tests on 54 other crystals with direct gaps over 1.2 eV, it missed the refractive index measured below the gap by 3% on average."}, "notes": ["Spin–orbit coupling, which is left out, splits a partly filled f shell, and may change the gap and this spectrum markedly.", "The onsets share the error of HSE06's gap. We have no test on such magnets, and in our tests on four magnetic dioxides of actinides HSE06 missed the measured gap by 0.3 eV on average.", "The remaining notes are on the crystal's structure and ground state.", "A partly filled 5f shell has several states in r²SCAN, and a calculation can end in one that is up to 0.1 eV per atom above the lowest, with another gap and another ranking of the magnetic orders.", "r²SCAN puts the filled 5f levels of plutonium too high and the empty ones too low, so the real gap may be much wider than r²SCAN's.", "With spin–orbit coupling a gap in r²SCAN+rVV10 is usually too narrow, so it needn't be nearer the real one than the gap without.", "r²SCAN+rVV10 can choose the wrong magnetic order, or give one to a crystal that really has none."], "caution": "Some of these results are doubtful; see the notes after them.", "structure": {"cell": {"a": 7.186, "b": 12.472, "c": 7.257, "beta": 109.33}, "sites": [["Na", "2a", 0, 0, 0], ["Na", "4g", 0, 0.3344, 0], ["Y", "4h", 0, 0.1668, 0.5], ["Pu", "2d", 0, 0.5, 0.5], ["Se", "4i", 0.2396, 0, 0.7344], ["Se", "8j", 0.2475, 0.3306, 0.7344]], "relaxed_in": "r²SCAN+rVV10", "starting_structure": "a calculated one from the Alexandria database"}, "values": {"refractive_index_at_long_wavelengths": 2.25, "electronic_permittivity": 5.08, "refractive_index_at_589_nm": 2.36, "refractive_index_at_589_nm_by_polarisation": {"nearly perpendicular to the ab plane": 2.24, "at 36° from a": 2.42, "at 36° from b": 2.42}, "birefringence_at_long_wavelengths": 0.143, "birefringence_at_589_nm": 0.182, "abbe_number": null, "onset_of_direct_absorption_at_1_per_μm_eV": 2.82, "onset_above_band_gap_eV": 0.38, "onset_of_direct_absorption_at_10_per_μm_eV": 3.8, "direct_absorption_at_589_nm_per_μm": 0, "efficiency_of_an_ideal_solar_cell_0.5_μm_thick_by_direct_absorption_percent": 4.3}, "ground_state": {"method": "r²SCAN+rVV10", "program": "dft", "energy_above_hull_meV_per_atom": 1, "magnetic_order": "antiferromagnetic", "kind_of_order_is_decided_in_this_method": false}, "notes_on_the_results": {"notes": ["Every transition is moved up by 1.56 eV, which makes the least direct gap 2.56 eV, as in HSE06. The band gap in HSE06 is 2.45 eV, and without phonons nothing is absorbed between the two.", "The transition across r²SCAN+rVV10's least direct gap is forbidden or nearly so: its Kane energy 2|p|²/m is under 0.01 eV. The first transition at that point whose mean Kane energy is 1 eV or more lies 2.23 eV higher.", "Some polarisation reaches 1 per μm at 2.81 eV, but from 2.94 to 3.15 eV none does, and only at 3.30 eV do they all. The first polarisation lies at 33° from a and the last at 51° from c, 75° apart. In between, the strongest absorption falls back to 0.11 per μm, at 3.01 eV.", "Up to 10 eV, the mean ε₂, smoothed by 0.1 eV, has peaks of 2.4 at 4.3 eV, 7.2 at 5.4 eV and 8.7 at 8.0 eV.", "The mean index rises by 0.0944 from 656 to 486 nm, for an Abbe number of 14.4, which doesn't count, since the crystal absorbs at or near those wavelengths.", "Sunlight (AM1.5G) offers 6.9 mA/cm² above the band gap of 2.45 eV, of which a film 500 nm thick on a mirror, with no reflection at its front, absorbs 2.2 by direct transitions. With only the radiative loss of a perfect absorber with that gap, a film's efficiency would be 4.3%. That is as uncertain as the absorption near the edge.", "The shift exceeds the gap that it corrects, so the strength of the absorption near the edge is uncertain. Where that absorption is strong, the index is uncertain too, even at long wavelengths. In a magnet one shift for all transitions is crude, and those within an ion's own shell, which colour many such crystals, are missing. Its magnetic order, with its orbitals, has less symmetry than the given structure, and so adds to any difference between polarisations. Domains, or warmth, would average that part out. With Pu, spin–orbit coupling could lower the edge by anything from almost nothing to about 1.2 eV, and no value from this spectrum is corrected for that. If p, d or f levels of Pu form a band edge, spin–orbit coupling mixes them, which can brighten a weak or forbidden transition, though not one that parity forbids, and can shrink the spread between polarisations. r²SCAN+rVV10 misplaces the f levels of Pu, so the transitions from or to them are unreliable.", "A weaker band lies below the main absorption, and the onset at 1 per μm may be either's.", "The remaining notes are on the crystal's structure and ground state.", "The ground state's moments on plutonium are the spins alone, without the orbital moments that spin–orbit coupling brings. The real moments on plutonium, and their order, may be quite different, or they may vanish.", "The ground state's band edges weren't searched for again with spin–orbit coupling, so its gap with that may be too wide."]}, "run_times": {"this_property": ["HSE06 single point with band energies, 2 runs (24 atoms, 18 k-points, bands at 8 k-points, spin-polarised): 20 to 59 min each on 32 vCPUs (Intel Xeon).", "PBEsol+U single point, 2 runs (24 atoms, 4 k-points, spin-polarised): 46 s to 6.3 min each on 4 vCPUs (Intel Xeon).", "PBEsol+U search for the lowest filling of the orbitals (24 atoms, 4 k-points, spin-polarised, light settings): 11 min on 4 vCPUs (Intel Xeon).", "r²SCAN+rVV10 single point with independent-particle optics, 2 runs (24 atoms, 90 k-points, spin-polarised): 7.3 min (1 k-point for the optics, 80 empty bands) and 1.8 h (155 empty bands, k·p interpolation between the k-points) on 32 vCPUs (Intel Xeon).", "Together these used 103 vCPU-hours."]}}